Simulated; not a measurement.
{"formula": "BaCaNiF6", "space_group": "P-31c", "property": "orbital make-up of the electronic states", "method": {"name": "r²SCAN+U (U = 2.4 eV on Ni), with Löwdin's projections of the states", "program": "our DFT code", "known_error": "In our tests on eleven compounds of Cr to Ni, VASP's U, which acts on other orbitals than our DFT code's, gave the d states 1 to 9 points more of the valence edge, in one made the lowest empty state another band's, and moved the d states' centre up by up to 0.4 eV and the anion's p down by up to 0.6 in the five where those were compared, while another choice of orbitals often changes a share by 10 to 60% of itself."}, "notes": ["Our DFT code projects the states on free atoms' orbitals, made orthogonal by Löwdin's method, and our own script averages over energy, so counts and shares are approximate.", "A shell's centre is the mean energy of the middle 80% of its filled states, over all its element's atoms, and its marks are the means around their 10% and 90% points. Its count includes its share of the bonds, so a formally empty shell has one too.", "What a shell has below the lowest energy that is counted, as in the 2s bands of N, O and F, is left out, so its count can be short.", "Energies are from the valence-band top, and states are counted down to −12 eV, or −17 for Ba 5p. A shell may have gaps between its marks, so its centre is a mean and needn't be a level. Weight in a distant band can pull a mark far out, and the centre too.", "The U lowers the filled states of the shell that it acts on and raises the empty ones, so these figures depend on its size.", "The shares of the highest filled and the lowest empty state are means over any states that are degenerate with them. Those within 0.3 eV can differ, since a flatter band nearby can outweigh that state.", "The rest of the states lies in shells that aren't named, such as most elements' outer s, or in no orbital, as between the atoms. Most metals' empty p shells aren't projected on, so their neighbours' counts and shares take in part of that weight.", "The empty d shells of Ba and Ca are projected on for the shares, and not for the counts.", "The d shells of Ba and Ca are wide enough to take in part of the neighbours' states, so their weight in the filled states can be too high.", "These states are calculated without spin–orbit coupling, which would split Ba 5p.", "The remaining notes are on the crystal's structure and ground state.", "In our tests on five chlorides and bromides, the gap in r²SCAN with a U was up to 1.5 eV too narrow. We have tested no fluoride, whose gap may be several eV too narrow.", "r²SCAN+U can choose the wrong magnetic order, or give one to a crystal that really has none."], "caution": "The crystal's structure or ground state is in some doubt; see the notes after the results.", "structure": {"cell": {"a": 5.627, "c": 11.03}, "sites": [["Ba", "2b", 0, 0, 0], ["Ca", "2c", "1/3", "2/3", 0.25], ["Ni", "2d", "2/3", "1/3", 0.25], ["F", "12i", 0.03, 0.3807, 0.6457]], "relaxed_in": "r²SCAN+U (U = 2.4 eV on Ni)", "starting_structure": "a calculated one from the Alexandria database"}, "values": {"filled_shells": {"Ba 5p": {"electrons_per_atom": 5.9, "centre_eV": -9.59, "lower_mark_eV": -9.6, "upper_mark_eV": -8.4}, "Ni 3d": {"electrons_per_atom": 8.1, "centre_eV": -1.33, "lower_mark_eV": -4.1, "upper_mark_eV": 0.0}, "F 2p": {"electrons_per_atom": 5.8, "centre_eV": -2.37, "lower_mark_eV": -3.6, "upper_mark_eV": -1.2}}, "shares_within_0.3_eV_of_the_valence_band_top_percent": {"Ni 3d": 66, "F 2p": 32, "Ba 5d": 1, "the rest": 1}, "shares_within_0.3_eV_of_the_conduction_band_bottom_percent": {"Ni 3d": 88, "F 2p": 8, "Ba 5d": 2, "the rest": 2}, "shares_of_the_highest_filled_state_percent": {"Ni 3d": 78, "F 2p": 21}, "shares_of_the_lowest_empty_state_percent": {"Ni 3d": 87, "F 2p": 6, "Ba 5d": 4, "the rest": 2}, "other_spins_edge_below_the_valence_band_top_eV": 0.12, "other_spins_edge_above_the_conduction_band_bottom_eV": 0.35, "top_and_bottom_have_opposite_spins": false}, "ground_state": {"method": "r²SCAN+U", "program": "our DFT code", "energy_above_hull_meV_per_atom": 75, "magnetic_order": "ferromagnetic", "kind_of_order_is_decided_in_this_method": false}, "notes_on_the_results": {"notes": ["The highest energy at which Ba 5p holds most of the states is −9.52 eV, and the next band begins 5.00 eV above that.", "The remaining notes are on the crystal's structure and ground state.", "The magnetic order is undecided, since the lowest states are too close to rank with confidence."]}, "run_times": {"this_property": ["Our DFT code, r²SCAN+U single point with density of states, 2 runs (18 atoms, 75 k-points, 720-point k-mesh for the density of states, spin-polarised): 30 to 43 s each on 16 vCPUs (AMD EPYC).", "Of these, the runs added for the analysis of the shells (methods run: r²SCAN+U) used 8.0 vCPU-minutes.", "Of these, the runs added for the analysis of the band edges (methods run: r²SCAN+U) used 11 vCPU-minutes.", "A calculation may also rest on runs that weren't added for it."]}}